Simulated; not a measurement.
{"formula": "PbB12H12", "space_group": "P31c", "property": "electric field gradients and quadrupole couplings", "method": {"name": "r²SCAN", "program": "dft", "known_error": "In our tests on 74 crystals, 83 quadrupole couplings of various elements lay typically 10% from the measured ones, and within 25% four times in five, though small ones can be far off."}, "notes": ["The gradients are for atoms at rest. Vzz is the tensor's principal value of largest size. A coupling is the size of eQVzz/h, for the isotope's tabulated quadrupole moment Q (Stone, IAEA, INDC(NDS)-0833, 2021). A site's number counts its element's sites in the structure's order.", "Spin–orbit coupling is left out, which can move the gradients at and beside Pb. In our tests it moved some heavy elements' by next to nothing, and Bi's in Bi₂Se₃ by over half.", "We haven't compared a gradient at Pb with measurement, so the known error doesn't cover it.", "Our tests had no ²H.", "The remaining notes are on the crystal's structure and ground state.", "The gap in r²SCAN is typically 20 to 30% too narrow, by our tests.", "With spin–orbit coupling a gap in r²SCAN is usually too narrow, so it needn't be nearer the real one than the gap without."], "structure": {"cell": {"a": 7.058, "c": 11.474}, "sites": [["Pb", "2b", "1/3", "2/3", -0.0087], ["B", "6c", 0.0721, 0.4754, 0.3353], ["B", "6c", 0.1402, 0.7367, 0.3915], ["B", "6c", 0.1719, 0.5468, 0.4796], ["B", "6c", 0.2144, 0.7103, 0.2468], ["H", "6c", 0.005, 0.7862, 0.4124], ["H", "6c", 0.0614, 0.4617, 0.5639], ["H", "6c", 0.1128, 0.452, 0.812], ["H", "6c", 0.1294, 0.7427, 0.1644]], "relaxed_in": "r²SCAN", "starting_structure": "a guess, made by putting other elements into another crystal's structure, and relaxing or resizing it with learned potentials"}, "values": {"sites": {"Pb": {"Vzz_1e21_V_per_m2": -6.15, "asymmetry": 0.0}, "B1": {"Vzz_1e21_V_per_m2": -0.65, "asymmetry": 0.11, "Vzz_axis": "towards a neighbouring H", "isotope": "11B", "quadrupole_coupling_size_MHz": 0.635, "highest_NQR_line_MHz": 0.318}, "B2": {"Vzz_1e21_V_per_m2": -1.0, "asymmetry": 0.17, "Vzz_axis": "towards a neighbouring H", "isotope": "11B", "quadrupole_coupling_size_MHz": 0.982, "highest_NQR_line_MHz": 0.493}, "B3": {"Vzz_1e21_V_per_m2": -0.72, "asymmetry": 0.26, "Vzz_axis": "towards a neighbouring H", "isotope": "11B", "quadrupole_coupling_size_MHz": 0.705, "highest_NQR_line_MHz": 0.356}, "B4": {"Vzz_1e21_V_per_m2": -0.73, "asymmetry": 0.09, "Vzz_axis": "towards a neighbouring H", "isotope": "11B", "quadrupole_coupling_size_MHz": 0.717, "highest_NQR_line_MHz": 0.359}, "H1": {"Vzz_1e21_V_per_m2": 1.97, "asymmetry": 0.03, "isotope": "2H", "quadrupole_coupling_size_MHz": 0.136, "highest_NQR_line_MHz": 0.103}, "H2": {"Vzz_1e21_V_per_m2": 1.94, "asymmetry": 0.07, "isotope": "2H", "quadrupole_coupling_size_MHz": 0.134, "highest_NQR_line_MHz": 0.103}, "H3": {"Vzz_1e21_V_per_m2": 1.92, "asymmetry": 0.08, "isotope": "2H", "quadrupole_coupling_size_MHz": 0.133, "highest_NQR_line_MHz": 0.102}, "H4": {"Vzz_1e21_V_per_m2": 1.92, "asymmetry": 0.06, "isotope": "2H", "quadrupole_coupling_size_MHz": 0.133, "highest_NQR_line_MHz": 0.102}}}, "ground_state": {"method": "r²SCAN", "program": "dft", "energy_above_hull_meV_per_atom": 0, "magnetic_order": "none"}, "notes_on_the_results": {"notes": ["By Löwdin's projections, B2's p orbital along the axis of Vzz holds 0.97 electrons, and the two across it 0.73 each on average; B3's p orbital along the axis of Vzz holds 0.93 electrons, and the two across it 0.75 each on average; B4's p orbital along the axis of Vzz holds 0.94 electrons, and the two across it 0.74 each on average. These counts move charge from anions to cations, so they compare only between sites with like neighbours, and to about 0.03 electron. In our tests such counts followed large changes of a gradient, but not always those of about 10%."]}, "run_times": {"this_property": ["r²SCAN single point with electric field gradients (50 atoms, 81 k-points): 12 s on 16 vCPUs (Intel Xeon).", "r²SCAN single point (50 atoms, 81 k-points): 15 s on 16 vCPUs (Intel Xeon).", "Together these used 7.2 vCPU-minutes."]}}